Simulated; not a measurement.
{"series": "infrared bands: on Ge(100)-(2×1), with one SH and one H on each dimer, and every SH on the same side of the row: HfL₄ binds at S–H and loses L as HL", "what_changes": "the ligand L", "about": "These values are gathered from the members' own records, and the series may have further members that aren't given here. A pair of members is compared in the methods that have both. The methods disagree on it if two put it in opposite orders, each by more than any stated margin, and it's otherwise too close to tell if one is within that margin. Signs are counted likewise. A percentage is null where the mean size is within the margin. Agreement between methods doesn't show that they're right.", "quantities": [{"quantity": "the harmonic wavenumber of the highest heavy-atom stretch of S on A and M, after the step, in cm⁻¹", "methods_and_checks": ["Plane-wave PAW DFT on slabs in VASP 6.6.1, with each method's force constants at its own minimum, for the atoms around the named group alone. In the quantity's name, M stands for an added group's central atom, A for one of the face's own atoms other than C, N, O or a chalcogen, and Hal for a halogen. A mean is over r²SCAN+rVV10's modes of that motion, by our code's assignment, whatever their phase or intensity, so neither it nor a highest mode need be where a member's band peaks. The other methods' modes are matched to those. Anharmonicity, which these values lack, lowers a stretch of H by about 4%, or more if it's hydrogen-bonded. Against 31 measured bands of groups on semiconductors, r²SCAN+rVV10's wavenumbers (with anharmonicity for stretches of H, and otherwise harmonic) are a median 0.6% off, or 12 cm⁻¹, with 12 too high. 30 are within 6%, and the worst is 7% off. Of 23 differences of 20 cm⁻¹ or more between like bands, 23 have the right sign, and their median error is 30%. That passed our marks, which were a median of 2.5%, nine in ten within 6%, four signs in five, and differences to 50%."], "members": [{"member": "Cl", "note": "Here it's the highest heavy-atom stretch of S on Ge and Hf.", "r²SCAN+rVV10": 374.0, "rev-vdW-DF2": 355.0, "PBEsol": 363.0}, {"member": "NMe₂", "note": "Here it's the highest heavy-atom stretch of S on Ge and Hf.", "r²SCAN+rVV10": 407.0, "rev-vdW-DF2": 388.0, "PBEsol": 394.0}], "agreement": {"margin": 10.0, "all methods": {"on_each_member's_sign": {"agree": 2, "disagree": 0}, "on_each_pair's_order": {"agree": 1, "disagree": 0}}, "rev-vdW-DF2 against r²SCAN+rVV10": {"on_each_member's_sign": {"agree": 2, "disagree": 0}, "on_each_pair's_order": {"agree": 1, "disagree": 0}, "mean_difference": -19.0, "mean_absolute_difference_as_percent_of_the_mean_size": 4.9, "mean_absolute_difference_in_changes_between_members_as_percent_of_their_mean_size": 0.0}, "PBEsol against r²SCAN+rVV10": {"on_each_member's_sign": {"agree": 2, "disagree": 0}, "on_each_pair's_order": {"agree": 1, "disagree": 0}, "mean_difference": -12.0, "mean_absolute_difference_as_percent_of_the_mean_size": 3.1, "mean_absolute_difference_in_changes_between_members_as_percent_of_their_mean_size": 6.1}}}]}